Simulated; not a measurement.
{"formula": "Rb2Pb2Ti2O7", "space_group": "P-3m1", "property": "refractive index and optical absorption", "method": {"name": "r²SCAN with spin–orbit coupling, by independent particles, with the shift that would give HSE06's gap without the coupling, and without excitons, local fields or phonons", "program": "dft", "known_error": "In our tests it missed 15 measured gaps of compounds of Tl, Pb or Bi by 0.4 eV on average, mostly too low, and eight refractive indices were 4% too high."}, "notes": ["Each transition is smeared by 0.1 eV, which limits how well an onset is placed.", "The onsets share the error of HSE06's gap. In our tests on 35 oxides of early transition metals to which it gave over 4 eV, HSE06's gap was always wider than the measured one, mostly an edge of absorption, by 1.0 eV on average.", "The remaining notes are on the crystal's structure and ground state.", "In a wide-gap oxide of Ti, V, Nb, Ta, Mo or W, the gap in r²SCAN is typically 0 to 15% below the measured edge of absorption, by our tests.", "With spin–orbit coupling a gap in r²SCAN is usually too narrow, so it needn't be nearer the real one than the gap without."], "structure": {"cell": {"a": 6.017, "c": 8.226}, "sites": [["Rb", "2d", "1/3", "2/3", 0.413], ["Pb", "2d", "1/3", "2/3", 0.8672], ["Ti", "2c", 0, 0, 0.2243], ["O", "1a", 0, 0, 0], ["O", "6i", 0.1648, 0.8352, 0.7072]], "relaxed_in": "r²SCAN", "starting_structure": "a guess, made by putting other elements into another crystal's structure, and relaxing or resizing it with learned potentials"}, "values": {"refractive_index_at_long_wavelengths": 1.93, "electronic_permittivity": 3.71, "refractive_index_at_589_nm": 1.99, "refractive_index_at_589_nm_by_polarisation": {"across c": 2.02, "along c": 1.91}, "birefringence_at_long_wavelengths": 0.093, "birefringence_at_589_nm": 0.113, "abbe_number": 21, "onset_of_direct_absorption_at_1_per_μm_eV": 4.26, "onset_above_band_gap_eV": 0.16, "onset_of_direct_absorption_at_10_per_μm_eV": 4.55, "direct_absorption_at_589_nm_per_μm": 0, "efficiency_of_an_ideal_solar_cell_0.5_μm_thick_by_direct_absorption_percent": 0.0}, "ground_state": {"method": "r²SCAN", "program": "dft", "energy_above_hull_meV_per_atom": 0, "magnetic_order": "none"}, "notes_on_the_results": {"notes": ["Every transition is moved up by 0.68 eV, which without the coupling would make the least direct gap 4.58 eV, as in HSE06. The coupling narrows r²SCAN's least direct gap by 0.32 eV, to 3.58 eV, which the shift makes 4.26 eV. It narrows r²SCAN's band gap by 0.13 eV, and the same change turns the 4.23 eV in HSE06 into 4.11 eV.", "Some polarisation reaches 1 per μm at 4.26 eV, and at 4.64 eV all of them do, a spread of 0.37 eV. By axis, it is first reached at 4.26 eV across c and 4.64 eV along c.", "Up to 11 eV, the mean ε₂, smoothed by 0.1 eV, has peaks of 3.5 at 4.9 eV and 5.8 at 7.3 eV.", "Without the coupling, by the same functional and shift, absorption would reach 1 per μm at 4.58 eV, which is 0.35 eV above its band gap of 4.23 eV; the spread between polarisations would be 0.27 eV; the index at 589 nm would be 1.98; the Abbe number would be 22.4; a film's efficiency would be 0.0%."]}, "run_times": {"this_property": ["HSE06 single point with band energies (13 atoms, 18 k-points, bands at 3 k-points): 13 s on 16 vCPUs (Intel Xeon).", "r²SCAN+SOC single point with band energies (13 atoms, 36 k-points, with a search for the band edges over many further k-points): 10 s on 16 vCPUs (AMD EPYC).", "r²SCAN+SOC single point with independent-particle optics (13 atoms, 100 k-points, 6,400-point k-mesh for the optics, 234 bands): 12 min on 16 vCPUs (AMD EPYC).", "r²SCAN single point with independent-particle optics (13 atoms, 100 k-points, 6,400-point k-mesh for the optics, 117 bands): 66 s on 16 vCPUs (AMD EPYC).", "r²SCAN single point with independent-particle optics (13 atoms, 100 k-points, 117 bands, k·p interpolation between the k-points): 50 s on 4 vCPUs (AMD EPYC).", "Together these used 3.8 vCPU-hours."]}}